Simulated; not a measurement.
{"formula": "Ag2InAlO4", "space_group": "P-3m1", "property": "point defect", "of": {"defect": "In on Al's site"}, "method": {"name": "r²SCAN supercell at one k-point, searched from several starting structures in PBEsol, relaxed in VASP, given its energies by single points in our DFT code, corrected for its size, and set against HSE06's band edges", "program": "VASP 6.6.1 for the supercells' structures, with our DFT code for their energies, our DFT code for the band edges and the permittivity, and pydefect 0.10.1 for the correction", "known_error": "This sort of defect wasn't checked systematically, but donors' levels deeper than 0.1 eV were 0.4 eV from measured ones on average, and anion vacancies' 0.6 eV; formation energies were 0.5 eV off for Schottky and Frenkel pairs, nearly all in halides, and a like calculation of neutral oxygen vacancies was 0.8 eV off. All those tests but the oxygen vacancies' had VASP's energies for the supercells, and not our DFT code's. The cells weren't relaxed again in our DFT code, which would usually change the energies only slightly."}, "notes": ["Charges from +2 to −2 were calculated, in a supercell of 96 atoms whose images lie 10.6 Å apart. There, at one mean-value k-point, away from Γ, VASP relaxed 14 defect structures with PBEsol, and then, with r²SCAN, the best at each charge that the defect held. A relaxation stops, often at its first step in the second functional, once it is predicted to gain under 4 meV more in the first or 8 meV in the second, and that gain is counted. One that runs out of steps may have up to 50 meV left. The size correction (after Kumagai and Oba) uses a static permittivity of 7.8 to 10.8 by axis.", "An electron that might trap itself beside it wasn't sought. Only the nearest neighbours are listed, so longer bonds may be left out.", "The remaining notes are on the crystal's structure and ground state.", "r²SCAN puts Cu's and Ag's filled d levels too high, so such a compound's gap is typically 0.8 to 1.5 eV too narrow, and can close."], "caution": "Some of these results are doubtful; see the notes after them.", "structure": {"cell": {"a": 3.071, "c": 12.557}, "sites": [["Ag", "2d", "1/3", "2/3", 0.2604], ["In", "1a", 0, 0, 0], ["Al", "1b", 0, 0, 0.5], ["O", "2d", "1/3", "2/3", 0.094], ["O", "2d", "1/3", "2/3", 0.4279]], "relaxed_in": "r²SCAN", "starting_structure": "a calculated one from the Open Quantum Materials Database"}, "values": {"host_band_gap_eV": 2.04, "stable_charges": [0], "transition_levels": [], "formation_energy_with_fermi_level_at_valence_band_top_eV": {"0": -0.81}, "formation_energy_with_fermi_level_in_mid_gap_eV": -0.81, "growth_for_these_energies": {"chemical_potentials_from_elements_at_0_K_eV": {"In": -3.59, "Al": -7.35}, "in_equilibrium_with": ["the phases into which the crystal would decompose, in its place", "elemental Ag", "solid AgAlO₂ from the Materials Project", "solid AgInO₂ from the Materials Project", "solid In₂O₃ from the Materials Project"]}}, "ground_state": {"method": "r²SCAN", "program": "our DFT code", "energy_above_hull_meV_per_atom": 96, "magnetic_order": "none"}, "notes_on_the_results": {"notes": ["Its formation energy is below zero at every Fermi level, so either the crystal takes up this defect in bulk, or a competing phase that would limit it isn't listed.", "Aligned by the mean electrostatic potential, HSE06's valence-band top lies 0.69 eV below r²SCAN's, and its conduction-band bottom 0.20 eV above r²SCAN's, whose gap is 1.15 eV with the supercell's settings. Unless it is said below, a deep level stays put while those edges move, so its depth changes by that edge's shift.", "The formation energies and levels are from single points in our DFT code with r²SCAN, at the same k-point, on the structures that VASP relaxed: the perfect cell's and the defect's at a charge of 0. The elements' energies are our DFT code's too, as the chemical potentials are. The structures, the spins and the orbitals that decide which states count are VASP's. So are r²SCAN's own gap and band edges above.", "The defect is neutral at every Fermi level, with no level in the gap.", "At a charge of 0, it has 6 O at 2.18 Å, where Al had 6 O at 1.99 Å.", "By these energies the crystal can't form from O₂ at 1000 K and 1 bar (−1.10 eV for O), so, of the growths that its competing phases allow, the one that needs the least of that gas is taken, whether or not it is the best. These energies put the crystal 96 meV per atom above its competing phases of other formulas, so it is taken as level with them, which narrows the chemical potentials' range or fixes them.", "No growth is in equilibrium with so unstable a crystal. Its own atoms' chemical potentials are on average 0.10 eV higher than those that are used, and one element's may be many times that, which would shift the formation energies, but not the levels."]}, "run_times": {"this_property": ["Our DFT code, r²SCAN single point (8 atoms, 144 k-points): 8 s on 4 vCPUs (Intel Xeon).", "Our DFT code, HSE06 single point with band energies (8 atoms, 225 k-points, bands at 2 k-points): 27 s on 16 vCPUs (AMD EPYC).", "Our DFT code, r²SCAN single point with band energies (8 atoms, 225 k-points, bands at 4 k-points): 9 s on 4 vCPUs (Intel Xeon).", "Our DFT code, r²SCAN DFPT Γ-point phonons, permittivity and Born charges with their ground state (8 atoms, 225 k-points, further k-points of its own for the field's response): 31 s on 16 vCPUs (AMD EPYC).", "pydefect, finite-size charge corrections, 11 runs: 2 to 3 s each on 4 vCPUs (AMD EPYC), summing to 32 s.", "Our DFT code, r²SCAN single point, 2 runs (96 atoms, 1 k-point): 47 s to 2.1 min each on 4 vCPUs (Intel Xeon).", "Its runs, timed or not, include those on the perfect crystal, and any on an element, but not those behind its hull of competing phases."]}}